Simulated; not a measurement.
{"formula": "MgP2O6", "space_group": "C2/c", "property": "point defect", "of": {"defect": "interstitial O"}, "method": {"name": "HSE06 supercell at one k-point, with the atoms held where r²SCAN left them after a search in PBEsol, and corrected for its size", "program": "VASP 6.6.1, with our DFT code for the band gap and the permittivities, and pydefect 0.10.1 for the correction", "known_error": "This sort of defect wasn't checked systematically, but donors' levels deeper than 0.1 eV were 0.3 eV from measured ones on average, and anion vacancies' 0.5 eV."}, "notes": ["Charges from +2 to −2 were calculated, in a supercell of 108 atoms whose images lie 10.0 Å apart. There, at one mean-value k-point, away from Γ, VASP relaxed 16 defect structures with PBEsol, and then, with r²SCAN, the best at each charge that the defect held. A relaxation stops, often at its first step in the second functional, once it is predicted to gain under 4 meV more in the first or 8 meV in the second, and that gain is counted. One that runs out of steps may have up to 50 meV left. The size correction (after Kumagai and Oba) uses a static permittivity of 4.6 to 6.0 by axis.", "Each charge's spin was chosen at a k-point that splits degenerate levels, and in PBEsol unless another came close there, so a higher one may be the true one. Only its likeliest places were calculated, so a lower one may have been missed. Only the nearest neighbours are listed, so longer bonds may be left out.", "The remaining notes are on the crystal's structure and ground state.", "The gap in r²SCAN is typically 20 to 30% too narrow, by our tests."], "caution": "Some of these results are doubtful; see the notes after them.", "structure": {"cell": {"a": 11.749, "b": 8.261, "c": 9.982, "beta": 119.04}, "sites": [["Mg", "4c", 0.25, 0.25, 0], ["Mg", "4e", 0, 0.5526, 0.25], ["P", "8f", 0.0088, 0.2383, 0.4768], ["P", "8f", 0.1972, 0.0096, 0.6967], ["O", "8f", 0.0289, 0.3809, 0.4033], ["O", "8f", 0.0493, 0.2588, 0.9185], ["O", "8f", 0.0759, 0.1072, 0.1517], ["O", "8f", 0.1444, 0.146, 0.5665], ["O", "8f", 0.2016, 0.4191, 0.8246], ["O", "8f", 0.2333, 0.0795, 0.8474]], "relaxed_in": "r²SCAN", "starting_structure": "a calculated one from the Materials Project"}, "values": {"host_band_gap_eV": 7.74, "stable_charges": [1, 0, -2], "transition_levels": [{"charges": "+1/0", "above_valence_band_eV": 1.4, "below_conduction_band_eV": 6.34}, {"charges": "0/-2", "above_valence_band_eV": 3.21, "below_conduction_band_eV": 4.53}]}, "ground_state": {"method": "r²SCAN", "program": "our DFT code", "energy_above_hull_meV_per_atom": 0, "magnetic_order": "none"}, "notes_on_the_results": {"notes": ["VASP then ran HSE06 on five of the defect's structures and on the perfect cell, with the atoms held. Those are the states that were stable in r²SCAN or might become so, and the hybrid hasn't tested any other charge. The valence-band top is the perfect cell's highest level, moved by r²SCAN's step from its k-point to the true top, and the gap of 7.7 eV is HSE06's by our DFT code.", "As the Fermi level rises through the gap, the defect's charge goes from +1 to 0, then −2. (+1/0) lies 1.40 eV above the valence-band top and 6.34 eV below the conduction-band bottom. (0/−2) lies 3.21 eV above the valence-band top and 4.53 eV below the conduction-band bottom. It takes more than one electron at once (negative U), and there the charge −1 lies 0.29 eV higher.", "Counting from the valence-band top, the study from r²SCAN's energies, in the same gap, has (+1/0) at 1.49 eV; (0/−2) at 3.14 eV.", "At a charge of −2, it has 2 P at 1.56 to 1.80 Å, and one P atom has moved 1.0 Å towards it. At a charge of 0, it has 1 O at 1.56 Å and 1 P at 1.58 Å. At a charge of +1, with one unpaired electron and 73% of the atoms' spin on one O, it has 1 O at 1.39 Å and 1 P at 1.61 Å, and one O atom has moved 0.7 Å away from it.", "At a charge of +1, HSE06 leaves a force of 1.8 eV/Å, net of any in the perfect cell, on an atom, so that state might gain up to some tenths of an eV by relaxing.", "HSE06 often makes so wide a gap too narrow, by a few tenths of an eV or, in the widest, by over 2 eV, so levels may lie further from one edge or both than is given, and one just inside the true gap may be missed.", "Another form of this crystal is 2 meV per atom lower, so this one may be unstable to a distortion that this supercell can't hold."]}, "run_times": {"this_property": ["Our DFT code, r²SCAN single point (36 atoms, 30 k-points): 37 s on 4 vCPUs (AMD EPYC).", "Our DFT code, HSE06 single point with band energies (36 atoms, 16 k-points, bands at 1 k-point): 1.8 min on 16 vCPUs (AMD EPYC).", "Our DFT code, r²SCAN single point with band energies (36 atoms, 48 k-points, bands at 4 k-points): 10 s on 16 vCPUs (AMD EPYC).", "Our DFT code, r²SCAN DFPT Γ-point phonons, permittivity and Born charges with their ground state (36 atoms, 30 k-points, further k-points of its own for the field's response): 94 s on 16 vCPUs (AMD EPYC).", "pydefect, finite-size charge corrections, 19 runs: 2 to 3 s each on 4 vCPUs, summing to 44 s.", "Its runs, timed or not, include those on the perfect crystal, and the semilocal search for the defect's structures."]}}